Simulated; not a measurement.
{"subject": "InGaZnO₄ with Se on 11.1% of the In sites (1.4×10²¹ cm⁻³)", "series": ["Dopants on 11.1% of the In sites of InGaZnO₄ (1.4×10²¹ cm⁻³)", "Se on In in InGaZnO₄"], "host": {"name": "InGaZnO₄", "space_group": "R3m", "conventional_vectors_ang": {"a": [-1.655, 2.867, 0.0], "b": [3.311, 0.0, 0.0], "c": [0.0, 0.0, -25.765]}, "about": "Its lattice was relaxed beforehand in our DFT code, with r²SCAN. It's a crystal with its Ga and Zn in separate layers. Real IGZO has those mixed, and in transistors is mostly amorphous.", "conduction_edge_at": "Γ", "valence_edge_at": "0.33 of the way from Γ to Z"}, "cell": {"about": "One neutral dopant in a periodic cell with the undoped lattice, so the dopants form an ordered array, all of them substitutional, with no pairs, clusters or compensating defects. It doesn't show whether so much can be dissolved, or how much of it would be active in a real sample. In particular, one neutral dopant can't form a negative DX centre by taking another's electron.", "formula": "Zn9In8Ga9O36Se", "nearest_dopants_apart_ang": 9.9, "vectors_ang": [[-4.966, 8.601, 0.0], [9.932, 0.0, 0.0], [4.966, -0.956, -8.588]]}, "structure": {"method": "r²SCAN in VASP 6.6.1 (our patched build), on a k-mesh of 3×3×3, through Γ, with our own optimiser. PBEsol first relaxed 6 starts with no symmetry in a cell of 63 atoms: the dopant on its site, with its neighbours moved out or in, with a bond broken in either of two ways, and shaken. r²SCAN then relaxed the lowest few there, each with the symmetry that it nearly had, and the best once more with no symmetry and a bond stretched. That search was repeated in a cell of 28 atoms, where free electrons cost more, and its best form, if new, was tried too. A form with less symmetry is taken only if it's lower by about 0.03 eV. In r²SCAN, a dopant whose valence differs from the replaced atom's began with a moment, and unless one is given lost it, or was lower without it. A hybrid's own relaxation, which wasn't run, might trap a carrier that this leaves free.", "known_error": "The search can miss a lower form for a dopant with two or more spare electrons. ", "site": "In site, beside 6 O", "point_group": "m", "dopant's_move_ang": 0.21, "bonds_ang": ["O 1.902", "O 1.902", "O 2.342", "O 2.342", "O 2.502", "O 2.549"], "moment_bohr_magnetons": 1.0, "the_replaced_atom's_bonds_ang": ["O 2.185", "O 2.185", "O 2.185", "O 2.191", "O 2.191", "O 2.191"], "atoms_near_the_dopant_ang": ["Se 0.000 0.000 0.000", "O 1.461 0.881 0.839", "O -1.461 0.881 0.839", "O 1.688 -1.049 -1.240", "O -1.688 -1.049 -1.240", "O 0.000 2.102 -1.357", "O 0.000 -2.350 0.986", "O 0.000 -0.031 -3.241", "In -1.643 2.844 -0.259", "In 1.643 2.844 -0.259", "In 3.311 -0.093 -0.232", "In -3.311 -0.093 -0.232", "In 1.643 -2.947 -0.181", "In -1.643 -2.947 -0.181", "O 0.000 -0.105 3.396", "Zn 1.640 0.869 2.881", "Zn -1.641 0.869 2.881", "Zn 0.000 -2.034 2.877", "Ga 1.635 -1.007 -3.183", "Ga -1.635 -1.007 -3.183", "Ga 0.000 1.887 -3.246", "O 0.000 3.781 0.856", "O 3.313 -1.957 0.875", "O -3.313 -1.957 0.875", "O 3.293 1.810 -1.254", "O -3.294 1.810 -1.254", "O 0.000 -3.937 -1.284"], "other_forms": [{"energy_over_it_eV": 0.03, "site": "In site, beside 6 O", "point_group": "m", "dopant's_move_ang": 0.15, "bonds_ang": ["O 1.843", "O 1.853", "O 1.853", "O 2.367", "O 2.367", "O 2.386"]}], "notes": ["This cell's shape keeps only a mirror of the crystal's symmetry.", "Another site or form lies close, and the other methods might prefer it."]}, "lattice_strain": {"method": "r²SCAN in VASP 6.6.1 (our patched build): the doped cell's stress, less the undoped cell's and corrected for the plane waves' cutoff and the forces left on its atoms, over the host's stiffness. This is the strain that would free the cell, to first order, averaged over the dopant's orientations. It includes the free carriers' own effect. The bands below are at the undoped lattice, and the gap's further change is the undoped host's under this strain, in r²SCAN.", "known_error": "Against measured lattices, for 17 dopants in Si, Ge, diamond, GaAs, GaSb and two oxides, the median error in the strain over the dopants' density was 0.25 Å³, or 9%, with every sign right, which passed our check. In those oxides, Nb's in SrTiO₃ was 1% too large, and Sn's in In₂O₃ 37% too small. It has no layered host.", "mean_linear_strain_percent": 0.134, "by_axis_percent": {"across c": 0.218, "along c": -0.035}, "linear_strain_over_the_dopants'_density_ang3": 0.98, "gap's_further_change_eV": -0.011}, "bands": {"method": "Each method is a self-consistent run in VASP 6.6.1 (our patched build) on the structure above, with a Gaussian smearing of 0.08 eV and no spin–orbit coupling. Our own script unfolds its orbitals by projecting them on the host's Bloch states. A doped cell's band edge is where most of the weight of the host's edge state has gone, so the dopant's own states may lie in the gap beyond it. Where the dopant splits degenerate states, an edge or valley is the mean of those that fold onto one k-point of the cell. Changes are from the same cell with no dopant, and an edge's own shift is against the mean potential at the cores of the host's atoms beyond the dopant's neighbours. A share on an atom is that of the weight within all the atoms' spheres. Carriers count as free where over half of their orbital (or 35%, if that gives a whole number of them) lies on the host's few states nearest the edge, or nearly all on its nearest dozen, and the edge itself holds some. Two filled orbitals that share one such state evenly count as one. The plane waves reach 430 eV, with the PAW files Ga_d_GW, In_d_GW, O_GW, Se_GW and Zn_GW. The array folds host states near the conduction edge onto each other, and the dopant's self-consistent potential mixes them. The scattering potential is the root-mean-square matrix element between those that first become nearly level, about 1.51 eV from the edge and 0.73 Å⁻¹ apart, times the cell's volume. Where a second band is nearly level at the same wavevector, the mean includes the element with it too, which may be zero by symmetry. In the Born approximation the rate of scattering between them goes as its square. It isn't a mobility, and says nothing of scattering between other states. It's left out where the dopant mixes them strongly with further levels. Levels are from the doped cell's valence edge, and their ranges are over the k-points that were run. The dopant's own are the states with over a quarter of their weight on it, within the energies that were looked at. For these levels, an edge that isn't well defined is taken as the undoped cell's, aligned by the potential at the cores, or, in a cell with no free carriers or partly filled band, as its lowest empty level, if that is higher.", "known_error": "Which of a dopant's carriers are bound, and its own levels, weren't checked against measurements, and one dopant in a cell can't be a mixture of charge states. Mo on 6.25% of In₂O₃'s In sites has no free electrons here in HSE06, though measured Mo-doped films have 2 to 5×10²⁰ cm⁻³. In our tests on F in ZnO and Al in Si, a cutoff of 620 eV with finer grids moved the meta-GGAs' change of gap, Fermi level and mass by at most 1%. For Al in 54 atoms of Si, a finer k-mesh moved HSE06's by 3%, 1% and under 1%. The array's shape matters. For 147 dopants in two shapes of cell, scaled to one concentration, r²SCAN's change of gap differed by a median of 0.012 eV (28% of it), and for one in ten by over 0.04 eV, or more than its own size. ", "HSE06, a screened hybrid": {"k_mesh": "2×2×2, shifted off Γ", "spin": "It was started with a moment, and the array's moments are all parallel. An edge's level is the two spins' mean.", "outcome": "It gives no free carriers.", "moment_bohr_magnetons": {"cell": 1.0, "in_the_dopant's_sphere": 0.49, "in_its_neighbours'": 0.31}, "undoped_gap_eV": 2.995, "gap_change_eV": 0.23, "conduction_edge": {"shift_eV": 0.248, "weight_kept_percent": 85, "on_the_dopant_percent": 3.0, "split_in_the_minority_spin_between": [{"shift_eV": -2.724, "weight_percent": 9}, {"shift_eV": 0.245, "weight_percent": 85}], "minority_spin_over_majority_eV": -0.005}, "valence_edge": {"shift_eV": 0.018, "weight_kept_percent": 88, "on_the_dopant_percent": 0.3, "minority_spin_over_majority_eV": 0.003}, "gap_between_the_cell's_filled_and_empty_bands_at_the_k_points_run_eV": 1.44, "conduction_band_at_the_level_that_one_electron_for_each_dopant_would_reach": {"slope_over_the_undoped_band's": 0.86, "with_only_the_seven_nearest_put_down_to_the_array": 0.86, "with_the_array's_own_slowing": 0.8, "weight_kept_percent": 81, "on_the_dopant_percent": 5.8, "mostly_in_its_shell": "p", "on_the_replaced_atom_when_undoped_percent": 2.9}, "scattering_potential_for_electrons_eV_ang3": 89.0, "impurity_bands_in_the_gap": [{"spin": "minority", "mean_eV": 0.39, "range_eV": [0.25, 0.43], "filled_percent": 100, "on_the_dopant_percent": 14, "on_its_neighbours_percent": 66, "can_hold_electrons": 1}, {"spin": "majority", "mean_eV": 1.73, "range_eV": [1.65, 1.78], "filled_percent": 100, "on_the_dopant_percent": 48, "on_its_neighbours_percent": 42, "can_hold_electrons": 1}], "dopant's_own_levels": [{"shell": "p", "spin": "majority", "range_at_its_few_k_points_eV": [1.72, 1.74], "on_the_dopant_percent": 49}, {"shell": "p", "spin": "minority", "range_at_its_few_k_points_eV": [3.86, 4.0], "on_the_dopant_percent": 49}], "energies_looked_at_eV": [-1.1, 6.7], "notes": ["The cell's own gap is narrower than that between these edges, since other states lie between them.", "Its k-mesh is too coarse to give a wide band's mean level or filling, and may part one such band into several entries."]}, "r²SCAN, a meta-GGA": {"k_mesh": "3×3×3, through Γ", "spin": "It was started with a moment, and the array's moments are all parallel. An edge's level is the two spins' mean.", "outcome": "It gives no free carriers.", "moment_bohr_magnetons": {"cell": 1.0, "in_the_dopant's_sphere": 0.46, "in_its_neighbours'": 0.33}, "undoped_gap_eV": 1.749, "gap_change_eV": 0.248, "conduction_edge": {"shift_eV": 0.271, "weight_kept_percent": 82, "on_the_dopant_percent": 3.5, "split_in_the_minority_spin_between": [{"shift_eV": -1.835, "weight_percent": 10}, {"shift_eV": 0.269, "weight_percent": 82}], "minority_spin_over_majority_eV": -0.004}, "valence_edge": {"shift_eV": 0.023, "weight_kept_percent": 81, "on_the_dopant_percent": 0.5, "split_in_the_minority_spin_between": [{"shift_eV": -0.035, "weight_percent": 15}, {"shift_eV": 0.028, "weight_percent": 81}], "minority_spin_over_majority_eV": 0.011}, "gap_between_the_cell's_filled_and_empty_bands_at_the_k_points_run_eV": 0.457, "conduction_band_at_the_level_that_one_electron_for_each_dopant_would_reach": {"slope_over_the_undoped_band's": 0.87, "with_only_the_seven_nearest_put_down_to_the_array": 0.86, "with_the_array's_own_slowing": 0.8, "weight_kept_percent": 80, "on_the_dopant_percent": 5.8, "mostly_in_its_shell": "p", "on_the_replaced_atom_when_undoped_percent": 3.0}, "scattering_potential_for_electrons_eV_ang3": 82.0, "impurity_bands_in_the_gap": [{"spin": "minority", "mean_eV": 0.07, "range_eV": [0.01, 0.1], "filled_percent": 100, "on_the_dopant_percent": 10, "on_its_neighbours_percent": 54, "can_hold_electrons": 1}, {"spin": "majority", "mean_eV": 1.48, "range_eV": [1.4, 1.54], "filled_percent": 100, "on_the_dopant_percent": 47, "on_its_neighbours_percent": 42, "can_hold_electrons": 1}], "dopant's_own_levels": [{"shell": "p", "lies": "in the gap", "spin": "majority", "mean_eV": 1.48, "range_eV": [1.4, 1.53], "filled_percent": 100, "on_the_dopant_percent": 47}, {"shell": "p", "lies": "in the conduction band", "spin": "minority", "mean_eV": 2.76, "range_eV": [2.58, 2.85], "filled_percent": 0, "on_the_dopant_percent": 44}, {"shell": "p", "lies": "in the conduction band", "spin": "majority", "mean_eV": 4.34, "range_eV": [4.1, 4.48], "filled_percent": 0, "on_the_dopant_percent": 30}, {"shell": "p", "lies": "in the conduction band", "spin": "minority", "mean_eV": 4.54, "range_eV": [4.32, 4.65], "filled_percent": 0, "on_the_dopant_percent": 29}], "energies_looked_at_eV": [-1.2, 5.5], "notes": ["The cell's own gap is narrower than that between these edges, since other states lie between them."]}, "TASK, a meta-GGA made for band gaps": {"k_mesh": "3×3×3, through Γ", "spin": "It was started with a moment, and the array's moments are all parallel. An edge's level is the two spins' mean.", "outcome": "It gives no free carriers.", "moment_bohr_magnetons": {"cell": 1.0, "in_the_dopant's_sphere": 0.5, "in_its_neighbours'": 0.33}, "undoped_gap_eV": 2.671, "conduction_edge": {"note": "It isn't well defined, since the dopant spreads its weight over levels that lie well apart.", "split_in_the_minority_spin_between": [{"shift_eV": 0.125, "weight_percent": 32}, {"shift_eV": 0.301, "weight_percent": 55}]}, "valence_edge": {"shift_eV": 0.028, "weight_kept_percent": 83, "on_the_dopant_percent": 0.5, "split_in_the_minority_spin_between": [{"shift_eV": -0.04, "weight_percent": 13}, {"shift_eV": 0.034, "weight_percent": 83}], "minority_spin_over_majority_eV": 0.012}, "gap_between_the_cell's_filled_and_empty_bands_at_the_k_points_run_eV": 1.185, "conduction_band_at_the_level_that_one_electron_for_each_dopant_would_reach": {"slope_over_the_undoped_band's": 0.83, "with_only_the_seven_nearest_put_down_to_the_array": 0.82, "with_the_array's_own_slowing": 0.76, "weight_kept_percent": 77, "on_the_dopant_percent": 8.0, "mostly_in_its_shell": "p", "on_the_replaced_atom_when_undoped_percent": 2.8}, "impurity_bands_in_the_gap": [{"spin": "majority", "mean_eV": 1.54, "range_eV": [1.47, 1.58], "filled_percent": 100, "on_the_dopant_percent": 48, "on_its_neighbours_percent": 43, "can_hold_electrons": 1}], "dopant's_own_levels": [{"shell": "p", "lies": "in the gap", "spin": "majority", "mean_eV": 1.54, "range_eV": [1.47, 1.57], "filled_percent": 100, "on_the_dopant_percent": 48}, {"shell": "p", "lies": "in the conduction band", "spin": "minority", "mean_eV": 2.88, "range_eV": [2.77, 2.92], "filled_percent": 0, "on_the_dopant_percent": 55}, {"shell": "p", "lies": "in the conduction band", "spin": "majority", "mean_eV": 4.73, "range_eV": [4.42, 4.96], "filled_percent": 0, "on_the_dopant_percent": 38}, {"shell": "p", "lies": "in the conduction band", "spin": "minority", "mean_eV": 5.19, "range_eV": [4.93, 5.35], "filled_percent": 0, "on_the_dopant_percent": 32}], "energies_looked_at_eV": [-1.2, 6.3]}, "LAK, a meta-GGA made for gaps and bonding": {"k_mesh": "3×3×3, through Γ", "spin": "It was started with a moment, and the array's moments are all parallel. An edge's level is the two spins' mean.", "outcome": "It gives no free carriers.", "moment_bohr_magnetons": {"cell": 1.0, "in_the_dopant's_sphere": 0.49, "in_its_neighbours'": 0.33}, "undoped_gap_eV": 1.981, "gap_change_eV": 0.231, "conduction_edge": {"shift_eV": 0.255, "weight_kept_percent": 83, "on_the_dopant_percent": 3.2, "split_in_the_minority_spin_between": [{"shift_eV": -2.037, "weight_percent": 9}, {"shift_eV": 0.255, "weight_percent": 83}], "minority_spin_over_majority_eV": 0.0}, "valence_edge": {"shift_eV": 0.024, "weight_kept_percent": 73, "on_the_dopant_percent": 0.8, "minority_spin_over_majority_eV": 0.013}, "gap_between_the_cell's_filled_and_empty_bands_at_the_k_points_run_eV": 0.759, "conduction_band_at_the_level_that_one_electron_for_each_dopant_would_reach": {"slope_over_the_undoped_band's": 0.85, "with_only_the_seven_nearest_put_down_to_the_array": 0.84, "with_the_array's_own_slowing": 0.78, "weight_kept_percent": 78, "on_the_dopant_percent": 6.9, "mostly_in_its_shell": "p", "on_the_replaced_atom_when_undoped_percent": 2.9}, "scattering_potential_for_electrons_eV_ang3": 85.0, "impurity_bands_in_the_gap": [{"spin": "minority", "mean_eV": 0.09, "range_eV": [0.01, 0.12], "filled_percent": 100, "on_the_dopant_percent": 11, "on_its_neighbours_percent": 57, "can_hold_electrons": 1}, {"spin": "majority", "mean_eV": 1.4, "range_eV": [1.33, 1.45], "filled_percent": 100, "on_the_dopant_percent": 46, "on_its_neighbours_percent": 43, "can_hold_electrons": 1}], "dopant's_own_levels": [{"shell": "p", "lies": "in the gap", "spin": "majority", "mean_eV": 1.4, "range_eV": [1.33, 1.45], "filled_percent": 100, "on_the_dopant_percent": 46}, {"shell": "p", "lies": "in the conduction band", "spin": "minority", "mean_eV": 3.01, "range_eV": [2.88, 3.11], "filled_percent": 0, "on_the_dopant_percent": 47}, {"shell": "p", "lies": "in the conduction band", "spin": "majority", "mean_eV": 4.41, "range_eV": [4.22, 4.61], "filled_percent": 0, "on_the_dopant_percent": 32}, {"shell": "p", "lies": "in the conduction band", "spin": "minority", "mean_eV": 4.74, "range_eV": [4.52, 4.86], "filled_percent": 0, "on_the_dopant_percent": 29}], "energies_looked_at_eV": [-1.2, 5.7], "notes": ["The cell's own gap is narrower than that between these edges, since other states lie between them."]}, "agreement": "The methods agree on the number of free carriers. At the undoped lattice the gap widens in HSE06, r²SCAN and LAK."}, "run_times": ["PBEsol relaxation of a doped cell in VASP, 12 runs (28 to 63 atoms): 55 to 654 s each on 8 vCPUs (AMD EPYC, Intel Xeon).", "r²SCAN relaxation of a doped cell in VASP, 7 runs (28 to 63 atoms): 290 to 9,654 s each on 32 vCPUs (AMD EPYC, Intel Xeon).", "r²SCAN relaxation of a doped cell in VASP (28 atoms): 794 s on 8 vCPUs (AMD EPYC).", "r²SCAN relaxation of a doped cell in VASP, 3 runs (28 atoms): 1,670 to 1,925 s each on 16 vCPUs (AMD EPYC, Intel Xeon).", "r²SCAN bands of the doped cell in VASP (63 atoms): 1,419 s on 32 vCPUs (AMD EPYC).", "r²SCAN bands of the undoped cell in VASP (63 atoms): 956 s on 32 vCPUs (AMD EPYC).", "TASK bands of the doped cell in VASP (63 atoms): 2,082 s on 32 vCPUs (AMD EPYC).", "TASK bands of the undoped cell in VASP (63 atoms): 1,059 s on 32 vCPUs (AMD EPYC).", "LAK bands of the doped cell in VASP (63 atoms): 1,534 s on 32 vCPUs (AMD EPYC).", "LAK bands of the undoped cell in VASP (63 atoms): 660 s on 32 vCPUs (AMD EPYC).", "HSE06 bands of the doped cell in VASP (63 atoms): 11,318 s on 32 vCPUs (Intel Xeon).", "HSE06 bands of the undoped cell in VASP (63 atoms): 5,249 s on 32 vCPUs (AMD EPYC).", "r²SCAN stress of the doped cell in VASP (63 atoms): 2,264 s on 32 vCPUs (AMD EPYC).", "r²SCAN stress of the undoped cell in VASP (63 atoms): 613 s on 32 vCPUs (AMD EPYC)."]}